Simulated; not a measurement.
{"formula": "BaCu(CO3)2", "space_group": "P-1", "property": "band gap and magnetic moments under pressure", "method": {"name": "r²SCAN, from cells of slightly less and more volume with the shape and atoms relaxed, at 0 K", "program": "dft", "known_error": "In our tests of r²SCAN on nine mostly stiff crystals without moments, the gap's dE/d ln V was on average 1.0 eV from the measured one and its dE/dP 7 meV per GPa, though a soft crystal's error per GPa can be many times that, and those tests say nothing of a magnet's slopes."}, "notes": ["The remaining notes are on the crystal's structure and ground state.", "r²SCAN can choose the wrong magnetic order, or give one to a crystal that really has none."], "caution": "Some of these results are doubtful; see the notes after them.", "structure": {"cell": {"a": 4.684, "b": 5.237, "c": 6.278, "alpha": 73.63, "beta": 69.98, "gamma": 67.86}, "sites": [["Ba", "1a", 0, 0, 0], ["Cu", "1h", 0.5, 0.5, 0.5], ["C", "2i", 0.1693, 0.3441, 0.2709], ["O", "2i", 0.1197, 0.5882, 0.7519], ["O", "2i", 0.2436, 0.5428, 0.3023], ["O", "2i", 0.3626, 0.1037, 0.247]], "relaxed_in": "r²SCAN", "starting_structure": "a calculated one from the Alexandria database"}, "values": {"gap_slope_with_pressure_meV_per_GPa": 44.3, "gap_slope_with_log_volume_eV": -0.81, "least_direct_gap_slope_with_log_volume_eV": -0.71, "log_moment_slope_with_log_volume": 0.18, "hydrostatic_bulk_modulus_GPa": 18.2}, "ground_state": {"method": "r²SCAN", "program": "dft", "energy_above_hull_meV_per_atom": 17, "band_gap_eV": 1.66, "magnetic_order": "antiferromagnetic"}, "notes_on_the_results": {"notes": ["With 2% less and more volume (steps of 0.02 in ln V), and the shape and atoms relaxed, in the same magnetic order, the pressure changes by +0.37 and −0.36 GPa, which is a bulk modulus of 18.2 GPa. Each 1% of volume changes a by −0.18%, b by 0.49% and c by 0.05%, and the angles too.", "The r²SCAN gap changes by +18 meV when squeezed and by −14 meV when stretched, so dE/d ln V is −0.81 eV and dE/dP is 44.3 meV per GPa.", "The least direct gap changes by +15 meV when squeezed and by −14 meV when stretched, so its dE/d ln V is −0.71 eV and its dE/dP is 39.1 meV per GPa.", "The integral of the spin density's size, which is 0.11 μB per atom, changes by −0.36% when squeezed and by +0.34% when stretched, so d ln m/d ln V is 0.18.", "Its elastic constants give a hydrostatic bulk modulus of 17.0 GPa instead, so the modulus and any slopes are rough.", "A slope of under 1 eV in the volume is within the method's error, so even its sign is unsure.", "The remaining notes are on the crystal's structure and ground state.", "The crystal's relaxation began in space group R-3 with 10 atoms in the primitive cell, and didn't keep that symmetry.", "Without a U, the gap in r²SCAN of a compound with moments on an open d shell can be several times too narrow."]}, "run_times": {"this_property": ["r²SCAN relaxation in a fixed cell, 11 runs (20 atoms, 160 k-points, spin-polarised): from 27 s (1 step) to 3.0 min (6 steps) on 16 vCPUs, summing to 13 min.", "r²SCAN single point with band energies, 3 runs (20 atoms, 160 k-points, spin-polarised): from 21 s to 77 s (both of those: bands at 97 k-points) on 16 vCPUs, summing to 2.0 min.", "Together these used 4.0 vCPU-hours."]}}